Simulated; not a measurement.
{"reaction": "GeMe3(OH) → GeMe2(OH) + Me", "what": "Loss of Me from hydroxytrimethylgermane as a radical, in the gas", "ligands": {"Me": "methyl", "OH": "hydroxo"}, "about": "Each species is calculated as one uncharged molecule in vacuum, in its lowest form found, whatever its form in a real solid, liquid or vapour. Molecules are chosen to fill series, and some have never been made.", "series": ["Loss of Me from MMe3(OH) as a radical, in the gas", "Loss of X from Ge(OH)X3 as a radical, in the gas", "Loss of Me from GeMe3Z as a radical, in the gas", "Loss of Me from GeMeₙ(OH)₄₋ₙ as a radical, in the gas"], "method": {"program": "The DFT code, in Gaussian basis sets, with all electrons and scalar relativity (X2C).", "structures": "Shapes, conformers and spins were searched with the learned potential OrbMol-v2. The lowest few of each spin were then relaxed in PBE0-D3(BJ), which also gave the harmonic vibrations. That used x2c-TZVPPall on C and H, and the energies' basis on other atoms.", "energies": "Single points on those structures, each with a search for lower electronic states, in x2c-TZVPPall (quadruple zeta from K on) with added diffuse functions, and with no counterpoise correction. Open shells are unrestricted, and so is a singlet where that lowers it. Each species has the spin that is lowest in ωB97M-V, which is the main method. ωB97M(2) is a double hybrid.", "CCSD(T)": "On restricted Hartree–Fock orbitals, in x2c-TZVPPall, plus MP2's change on going to x2c-QZVPPall with added diffuse functions. Hf to Hg instead have cc-pwCVTZ-PP and cc-pwCVQZ-PP, with core potentials. The valence is correlated, with any shells just under it, and the rest is frozen. It isn't extrapolated to a complete basis.", "thermal_terms": "An ideal gas at 1 bar, of rigid rotors with PBE0-D3(BJ)'s unscaled harmonic vibrations. The entropy of modes under about 100 cm⁻¹ is damped by Grimme's formula. Only one conformer counts, so entropies and free energies of floppy molecules are rough. All the methods share these terms, and the spin–orbit shift.", "charges_and_bond_orders": "Intrinsic charges and spin populations come from the DFT code's own form of intrinsic atomic orbitals, and bond orders are Wiberg–Mayer indices in similar orbitals.", "spin_orbit_coupling": "Only degenerate radicals' first-order lowering is counted, from their PBE0 orbitals, or for a free atom from the DFT code's built-in PBE atom."}, "check_against_measurements": "On 36 measured main-group bond enthalpies (nearly all to H, halogens or alkyls, and none of them to Ga or In), ωB97M-V is off by a mean of 10 kJ/mol (3.1%), and passes the marks that were set beforehand. Its changes between like molecules are 18% off, and 40 of the 40 clear ones have the right sign. The other methods' mean errors are PBE0-D3(BJ) 4.7% on 39, r²SCAN-D4 5.4% on 39, ωB97M(2) 3.3%, CCSD(T) 3.3% on 38. Cases that the two ωB97M functionals were probably fitted to don't count for those.", "check_of_the_search": "Of 139 random reactions that were searched again, with 2.5 times the effort and other random starts, 0 of 263 species and 2 of 32 saddles came out over 4 kJ/mol lower. The largest fall in a barrier was 41 kJ/mol (13%). The reaction enthalpies moved by a mean of 0.1 kJ/mol (0.04%). That leaves out 1 whose repeat hadn't ended.", "products_less_reactants": {"enthalpy_at_298_K_kJ_per_mol": {"ωB97M-V": 333.6, "PBE0-D3(BJ)": 325.0, "r²SCAN-D4": 306.9, "ωB97M(2)": 341.0, "CCSD(T)": 338.4}, "agreement": "The 5 values agree on its sign. They span 34 kJ/mol, or 10% of ωB97M-V's.", "its_parts_kJ_per_mol": {"ωB97M-V electronic energy": 348.8, "spin–orbit shift": 0.0, "PBE0-D3(BJ) zero-point energy": -19.8, "heating to 298 K": 4.6}, "PBE0-D3(BJ)_entropy_at_298_K_J_per_mol_K": 163, "ωB97M-V_Gibbs_energy_at_1_bar_kJ_per_mol": {"298 K": 285, "500 K": 251, "700 K": 218}, "D3(BJ)_dispersion's_part_of_PBE0's_value_kJ_per_mol": 7.2}, "the_broken_bond_in_PBE0-D3(BJ)": {"ligand": "Me", "distances_Å": {"Ge–C": 1.946}, "bond_order": 0.88, "relaxed_force_constant_N_per_m": 259, "ligand's_intrinsic_charge_e": -0.26, "ligand's_Bader_charge_e": -0.39, "electronic_energy_to_part_the_unrelaxed_fragments_kJ_per_mol": 374, "their_relaxation_afterwards_kJ_per_mol": {"the rest": -1, "the ligand": -33}}, "ceilings_on_the_rate": {"method": "A rough ceiling, as no path was searched: the equilibrium constant, times the rate at which the two products would rejoin if every collision of hard spheres 5 Å across did so, and at most kT/h. A barrier to rejoining, a change of spin or the need to line up makes the real rate lower, perhaps by powers of ten. It's the forward rate alone, in the high-pressure limit, so a small molecule at a reactor's pressure can be far slower, and a surface far faster. The rates aren't checked against measurements, and an error of 10 kJ/mol changes one 8-fold at 300 °C. The methods share their entropies, whose error can be tenfold too, and isn't in the spread.", "200 °C": {"log10_of_the_rate_per_s": {"ωB97M-V": -18.2, "PBE0-D3(BJ)": -17.3, "r²SCAN-D4": -15.3, "ωB97M(2)": -19.0, "CCSD(T)": -18.8}, "spread_across_methods_in_powers_of_ten": 3.8, "in_ωB97M-V": {"set_by": "the products' parting", "ΔH_kJ_per_mol": 334, "log10_of_the_prefactor_of_exp(−ΔH/RT)_per_s": 18.6}}, "300 °C": {"log10_of_the_rate_per_s": {"ωB97M-V": -11.8, "PBE0-D3(BJ)": -11.0, "r²SCAN-D4": -9.4, "ωB97M(2)": -12.5, "CCSD(T)": -12.3}, "spread_across_methods_in_powers_of_ten": 3.1, "in_ωB97M-V": {"set_by": "the products' parting", "ΔH_kJ_per_mol": 333, "log10_of_the_prefactor_of_exp(−ΔH/RT)_per_s": 18.6}}, "400 °C": {"log10_of_the_rate_per_s": {"ωB97M-V": -7.3, "PBE0-D3(BJ)": -6.7, "r²SCAN-D4": -5.3, "ωB97M(2)": -7.9, "CCSD(T)": -7.7}, "spread_across_methods_in_powers_of_ten": 2.6, "in_ωB97M-V": {"set_by": "the products' parting", "ΔH_kJ_per_mol": 333, "log10_of_the_prefactor_of_exp(−ΔH/RT)_per_s": 18.5}}}, "species": [{"species": "GeMe3(OH)", "name": "hydroxytrimethylgermane", "formula": "C3H10GeO", "spin": "singlet", "starts_relaxed": {"by the learned potential": 24, "by DFT, until clearly higher": 2}, "in_PBE0-D3(BJ)": {"bonds_to_the_centre": [{"ligand": "Me", "count": 1, "distances_Å": {"Ge–C": 1.935}, "bond_order": 0.91, "relaxed_force_constant_N_per_m": 272, "ligand's_intrinsic_charge_e": -0.24}, {"ligand": "Me", "count": 2, "distances_Å": {"Ge–C": 1.946}, "bond_order": 0.88, "relaxed_force_constant_N_per_m": 259, "ligand's_intrinsic_charge_e": -0.26}, {"ligand": "OH", "count": 1, "distances_Å": {"Ge–O": 1.794}, "bond_order": 0.78, "relaxed_force_constant_N_per_m": 353, "ligand's_intrinsic_charge_e": -0.46}], "angles_degrees": {"C–Ge–C": [111, 113], "C–Ge–O": [103, 109]}, "centre's_charge_e": {"intrinsic": 1.23, "Bader": 1.83}, "dipole_moment_D": 1.8, "highest_filled_level_eV": -7.71, "orbital_gap_eV": 7.34, "zero_point_energy_kJ_per_mol": 323.6, "entropy_at_298_K_J_per_mol_K": 391, "strongest_harmonic_infrared_bands_[cm⁻¹,km/mol]": [[146, 49], [673, 97], [752, 46], [840, 117], [915, 95]], "atoms_Å": "Ge 0.000 0.000 0.000; C 0.265 0.052 1.916; H -0.623 -0.327 2.423; H 1.116 -0.571 2.190; H 0.453 1.073 2.252; C 1.582 0.554 -0.989; H 1.819 1.598 -0.776; H 1.417 0.453 -2.063; H 2.435 -0.063 -0.708; C -1.564 1.010 -0.565; H -2.453 0.641 -0.053; H -1.439 2.069 -0.331; H -1.716 0.913 -1.641; O -0.295 -1.741 -0.317; H -0.448 -1.933 -1.242"}}, {"species": "GeMe2(OH)", "name": "hydroxodimethylgermanium", "formula": "C2H7GeO", "spin": "doublet", "⟨S²⟩_in_ωB97M-V": 0.752, "starts_relaxed": {"by the learned potential": 24, "by DFT, until clearly higher": 1}, "in_PBE0-D3(BJ)": {"bonds_to_the_centre": [{"ligand": "Me", "count": 1, "distances_Å": {"Ge–C": 1.967}, "bond_order": 0.91, "relaxed_force_constant_N_per_m": 225, "ligand's_intrinsic_charge_e": -0.24}, {"ligand": "Me", "count": 1, "distances_Å": {"Ge–C": 1.953}, "bond_order": 0.94, "relaxed_force_constant_N_per_m": 241, "ligand's_intrinsic_charge_e": -0.22}, {"ligand": "OH", "count": 1, "distances_Å": {"Ge–O": 1.795}, "bond_order": 0.86, "relaxed_force_constant_N_per_m": 348, "ligand's_intrinsic_charge_e": -0.43}], "angles_degrees": {"C–Ge–C": [112], "C–Ge–O": [102, 108]}, "centre's_charge_e": {"intrinsic": 0.89, "Bader": 1.33}, "centre's_intrinsic_spin_population": 0.74, "dipole_moment_D": 1.55, "highest_filled_level_eV": -5.49, "orbital_gap_eV": 3.25, "zero_point_energy_kJ_per_mol": 225.6, "entropy_at_298_K_J_per_mol_K": 360, "strongest_harmonic_infrared_bands_[cm⁻¹,km/mol]": [[265, 90], [667, 103], [838, 34], [902, 99], [3910, 62]], "atoms_Å": "Ge 0.000 0.000 0.000; C -0.221 0.458 1.900; H 0.745 0.782 2.292; H -0.944 1.268 2.003; H -0.572 -0.402 2.469; C 0.754 1.478 -1.030; H 0.078 2.332 -1.020; H 1.707 1.762 -0.578; H 0.926 1.165 -2.058; O 1.281 -1.251 -0.129; H 1.113 -2.015 0.424"}}, {"species": "Me", "name": "methyl radical", "formula": "CH3", "smiles": "[CH3]", "spin": "doublet", "⟨S²⟩_in_ωB97M-V": 0.753}], "run_times": ["search over shapes, conformers and spins, with the learned potential OrbMol-v2, 3 runs (4 to 15 atoms): 14 to 52 s each on 4 vCPUs (AMD EPYC).", "PBE0-D3(BJ) relaxations and vibrations, in the DFT code, 3 runs (4 to 15 atoms): 14 to 147 s each on 4 vCPUs (AMD EPYC, Intel Xeon).", "single points in four functionals, with PBE0's charges and bond orders, in the DFT code, 3 runs (4 to 15 atoms): 15 to 105 s each on 4 vCPUs (AMD EPYC).", "CCSD(T) in a triple-zeta basis, and MP2 in a quadruple-zeta one, in the DFT code, 2 runs (11 to 15 atoms): 53 to 123 s each on 16 vCPUs (AMD EPYC).", "CCSD(T) in a triple-zeta basis, and MP2 in a quadruple-zeta one, in the DFT code (4 atoms): 4 s on 4 vCPUs (AMD EPYC).", "PBE0-D3(BJ) single points of the two unrelaxed fragments, in the DFT code (11 atoms): 7 s on 4 vCPUs (AMD EPYC)."]}